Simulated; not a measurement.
{"formula": "Y4Pd3Al16", "space_group": "P4/mmm", "property": "relaxed structure and formation energy", "method": {"name": "r²SCAN", "program": "dft", "known_error": "On alloys and other crystals with few anions or none in our tests, it missed measured formation enthalpies by 0.05 eV per atom and volumes by 1.5% on average. Its competing phases and elements may have used any of our builds. Put on one zero, their energies agreed within 0.13 meV per atom in nine of ten, but about one magnetic run in fifty ended in another state."}, "notes": ["A learned potential took the relaxation's first steps, and DFT finished it. No distortion of lower symmetry was looked for, except any that an order of spins or orbitals brings, so the crystal may be unstable against one.", "The hull is built from a list of measured and predicted phases of these elements, in the same method. Most of those were relaxed by a learned potential and then loosely by DFT, which in a few left the potential's cell as it was.", "In our tests the cohesive energies of 22 transition metals missed by 0.4 eV per atom on average, and a compound carries its elements' errors in proportion.", "The states at the Fermi level are averaged over about 0.1 eV.", "A label such as Pd1 counts that element's sites, in the structure's order.", "The formation energy is relative to hcp Y (ferromagnetic in r²SCAN, unlike the real metal; the moments lower that metal by about 40 meV per Y atom), fcc Pd (ferromagnetic in r²SCAN, unlike the real metal; the moments lower that metal by about 10 meV per Pd atom) and fcc Al.", "Our list of phases has no other structure of this formula, so none was compared."], "structure": {"cell": {"a": 6.153, "c": 11.162}, "sites": [["Y", "4i", 0, 0.5, 0.1887], ["Pd", "1a", 0, 0, 0], ["Pd", "2e", 0, 0.5, 0.5], ["Al", "2g", 0, 0, 0.227], ["Al", "2h", 0.5, 0.5, 0.197], ["Al", "4j", 0.2865, 0.2865, 0], ["Al", "8r", 0.2549, 0.2549, 0.3771]], "relaxed_in": "r²SCAN", "before_relaxation": {"source": "a calculated one from the Alexandria database", "space_group": "P4/mmm", "cell": {"a": 6.189, "c": 11.185}, "sites": [["Y", "4i", 0, 0.5, 0.1887], ["Pd", "1a", 0, 0, 0], ["Pd", "2e", 0, 0.5, 0.5], ["Al", "2g", 0, 0, 0.2281], ["Al", "2h", 0.5, 0.5, 0.1971], ["Al", "4j", 0.2867, 0.2867, 0], ["Al", "8r", 0.2569, 0.2569, 0.3762]]}}, "values": {"formation_energy_eV_per_atom": -0.597, "energy_above_hull_meV_per_atom": 23, "cohesive_energy_eV_per_atom": 4.35, "band_gap_eV": 0.0, "states_at_fermi_level_per_eV_per_atom": 0.19, "unenhanced_sommerfeld_coefficient_mJ_per_K2_per_mol_of_atoms": 0.44, "density_g_per_cm3": 4.35, "volume_Å3_per_atom": 18.37, "magnetic_order": "none", "dimensions_of_bonding": 3, "is_polar": false, "nearest_neighbours_Å": {"Pd–Al": 2.49, "Al–Al": 2.63, "Y–Al": 3.03}, "neighbours": {"Y": "12 Al at 3.03 to 3.11 Å", "Pd1": "6 Al (4 at 2.49 and 2 at 2.53 Å) [octahedron]", "Pd2": "8 Al at 2.57 Å [cube]", "Al1 and Al3": "1 Pd at 2.49 to 2.53 Å, 4 Al at 2.63 to 2.88 Å and 4 Y at 3.04 to 3.11 Å", "Al2": "8 Al (4 at 2.88 and 4 at 2.93 Å) and 4 Y at 3.08 Å [cuboctahedron]", "Al4": "2 Pd at 2.57 Å, 7 Al at 2.74 to 3.14 Å and 2 Y at 3.03 Å"}, "shortest_distances_of_other_pairs_Å": {"Y–Pd": 3.47}, "lowest_mixture_of_other_formulas": [{"formula": "Y4Pd9Al24", "space_group": "P-1", "share_of_atoms": 0.536, "formation_energy_eV_per_atom": -0.752, "structure_is_by_analogy": true}, {"formula": "YAl3", "space_group": "P6_3/mmc", "share_of_atoms": 0.464, "formation_energy_eV_per_atom": -0.468, "structure_is_from": "the Materials Project"}], "energy_above_that_mixture_meV_per_atom": 23}, "notes_on_the_results": {"notes": ["The relaxed crystal is itself among the listed phases, one from Alexandria.", "No lower state came from starting with parallel spins."]}, "run_times": {"relaxation_and_ground_state": ["The learned potential PET-MAD, first guess at the structure, which DFT may not use (23 atoms): 12 s on 4 vCPUs (Intel Xeon).", "r²SCAN single point, 2 runs (23 atoms): 14 s (72 k-points, light settings) and 21 s (32 k-points, spin-polarised) on 4 vCPUs (AMD EPYC).", "r²SCAN single point, 3 runs (23 atoms): from 8 s (192 k-points) to 11 s (72 k-points, spin-polarised, light settings) on 16 vCPUs (AMD EPYC), summing to 29 s.", "r²SCAN relaxation (23 atoms, 100 k-points, 5 steps): 11 s on 16 vCPUs (AMD EPYC).", "r²SCAN single point with band energies (23 atoms, 100 k-points, bands at 78 k-points): 15 s on 16 vCPUs (AMD EPYC).", "Together these used 18 vCPU-minutes."]}}